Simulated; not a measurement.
{"formula": "SrSeO3", "space_group": "P2_1/m", "property": "refractive index and optical absorption", "method": {"name": "r²SCAN by independent particles, moved to HSE06's gap, without excitons, local fields, phonons or spin–orbit coupling", "program": "dft", "known_error": "In our tests on 54 crystals with direct gaps over 1.2 eV, it missed the refractive index measured below the gap by 3% on average, while Abbe numbers were about a quarter too high, and absorption near the edge was often only half the measured."}, "notes": ["Local fields, which are strong in a molecule or a molecular ion, would lower the index most along its bonds, and can halve the birefringence.", "Coordinates of k are in the reciprocal axes of the conventional cell.", "The remaining notes are on the crystal's structure and ground state.", "The gap in r²SCAN is typically 20 to 30% too narrow, by our tests."], "values": {"refractive_index_at_long_wavelengths": 1.83, "electronic_permittivity": 3.36, "refractive_index_at_589_nm": 1.86, "refractive_index_at_589_nm_by_polarisation": {"at 16° from c": 1.77, "along b": 1.89, "at 33° from a": 1.93}, "birefringence_at_long_wavelengths": 0.146, "birefringence_at_589_nm": 0.157, "abbe_number": 39, "onset_of_direct_absorption_at_1_per_μm_eV": 5.17, "onset_above_band_gap_eV": 0.03, "onset_of_direct_absorption_at_10_per_μm_eV": 5.67, "direct_absorption_at_589_nm_per_μm": 0, "efficiency_of_an_ideal_solar_cell_0.5_μm_thick_by_direct_absorption_percent": 0.0}, "structure": {"cell": {"a": 4.469, "b": 5.477, "c": 6.551, "beta": 107.27}, "sites": [["Sr", "2e", 0.1566, 0.25, 0.3], ["Se", "2e", 0.4327, 0.25, 0.8423], ["O", "2e", 0.8277, 0.25, 0.8901], ["O", "4f", 0.3221, 0.0104, 0.6708]], "relaxed_in": "r²SCAN", "starting_structure": "a measured one from the Crystallography Open Database"}, "ground_state": {"method": "r²SCAN", "program": "dft", "energy_above_hull_meV_per_atom": 0, "magnetic_order": "none"}, "notes_on_the_results": {"notes": ["Every transition is moved up by 0.92 eV, which makes the least direct gap 5.15 eV, as in HSE06. That is also its band gap.", "The transition across r²SCAN's least direct gap, at a point near k = (0.5, 0.25, −0.5), is weak: its Kane energy 2|p|²/m is 0.43 eV, as a mean over polarisations. The first transition at that point whose mean Kane energy is 1 eV or more lies 0.88 eV higher.", "Some polarisation reaches 1 per μm at 5.15 eV, and at 5.63 eV all of them do, a spread of 0.48 eV.", "Up to 12 eV, the mean ε₂, smoothed, has peaks of 2.7 at 6.7 eV, 3.0 at 7.9 eV and 4.6 at 10.9 eV.", "The onsets share the error of HSE06's gap. In our tests on crystals other than halides to which it gave 4 to 6 eV, HSE06 missed 14 measured band gaps by 0.4 eV on average, nearly always too narrow, and 28 edges of absorption by as much, either way."]}, "run_times": {"this_property": ["HSE06 single point with band energies (10 atoms, 36 k-points, bands at 2 k-points): 34 s on 16 vCPUs (AMD EPYC).", "r²SCAN single point with independent-particle optics, 2 runs (10 atoms, 120 k-points): 18 s (1 k-point for the optics, 29 empty bands) and 7.8 min (43 empty bands) on 4 vCPUs (AMD EPYC).", "Together these used 41 vCPU-minutes."]}}